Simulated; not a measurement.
{"formula": "Ag2InPaI8", "space_group": "P-1", "property": "orbital make-up of the electronic states", "method": {"name": "r²SCAN+rVV10, with Löwdin's projections of the states", "program": "our DFT code", "known_error": "In our tests on 61 crystals, our DFT code and VASP agreed within 0.05 eV on a centre and 1 point on a share nine times in ten, but another choice of orbitals often changes a share by 10 to 60% of itself, and typically moves a centre by 0.1 eV, or by 0.3 for an early metal's d and 0.7 for a metal's p."}, "notes": ["Our DFT code projects the states on free atoms' orbitals, made orthogonal by Löwdin's method, and our own script averages over energy, so counts and shares are approximate.", "A shell's centre is the mean energy of the middle 80% of its filled states, over all its element's atoms, and its marks are the means around their 10% and 90% points. Its count includes its share of the bonds, so a formally empty shell has one too.", "Energies are from the valence-band top, and states are counted down to −12 eV, or −17 for In 5s, In 5p, Pa 6d and I 5p. A shell may have gaps between its marks, so its centre is a mean and needn't be a level. Weight in a distant band can pull a mark far out, and the centre too.", "In reality the 5f states of Pa are much changed by spin–orbit coupling and by correlation, which are left out, so their figures are only a rough guide.", "The shares of the highest filled and the lowest empty state are means over any states that are degenerate with them. Those within 0.3 eV can differ, since a flatter band nearby can outweigh that state.", "The rest of the states lies in shells that aren't named, such as most elements' outer s, or in no orbital, as between the atoms. Most metals' empty p shells aren't projected on, so their neighbours' counts and shares take in part of that weight.", "The d shell of Pa is wide enough to take in part of the neighbours' states, so its weight in the filled states can be too high.", "These states are calculated without spin–orbit coupling, which would split I 5p and In 5p.", "The remaining notes are on the crystal's structure and ground state.", "Few compounds of Pa have been made, so a missing competing phase is likelier than usual.", "Where empty 5f levels set the gap, that in r²SCAN+rVV10 can be far narrower than a hybrid functional's, and we haven't tested it against measurement.", "With spin–orbit coupling a gap in r²SCAN+rVV10 is usually too narrow, so it needn't be nearer the real one than the gap without."], "structure": {"cell": {"a": 7.301, "b": 7.546, "c": 9.447, "alpha": 69.92, "beta": 89.74, "gamma": 80.21}, "sites": [["Ag", "2i", 0.4837, 0.3465, 0.1575], ["In", "1a", 0, 0, 0], ["Pa", "1b", 0, 0, 0.5], ["I", "2i", 0.0939, 0.2666, 0.2044], ["I", "2i", 0.1248, 0.2329, 0.6595], ["I", "2i", 0.3748, 0.7618, 0.5393], ["I", "2i", 0.4221, 0.7486, 0.0937]], "relaxed_in": "r²SCAN+rVV10", "starting_structure": "a calculated one from the Alexandria database"}, "values": {"filled_shells": {"Ag 4d": {"electrons_per_atom": 9.9, "centre_eV": -3.38, "lower_mark_eV": -4.2, "upper_mark_eV": -1.7}, "In 5s": {"electrons_per_atom": 1.9, "centre_eV": -2.91, "lower_mark_eV": -5.0, "upper_mark_eV": -0.1}, "In 5p": {"electrons_per_atom": 1.1, "centre_eV": null, "lower_mark_eV": null, "upper_mark_eV": -1.6}, "Pa 6d": {"electrons_per_atom": 2.8, "centre_eV": null, "lower_mark_eV": null, "upper_mark_eV": -1.7}, "Pa 5f": {"electrons_per_atom": 1.7, "centre_eV": -1.86, "lower_mark_eV": -3.0, "upper_mark_eV": -0.4}, "I 5p": {"electrons_per_atom": 5.2, "centre_eV": -2.57, "lower_mark_eV": -4.1, "upper_mark_eV": -1.1}}, "shares_within_0.3_eV_of_the_valence_band_top_percent": {"I 5p": 48, "In 5s": 29, "Pa 5f": 11, "Ag 4d": 5, "Pa 6d": 4, "the rest": 2}, "shares_within_0.3_eV_of_the_conduction_band_bottom_percent": {"Pa 5f": 92, "I 5p": 6, "the rest": 1}, "shares_of_the_highest_filled_state_percent": {"I 5p": 41, "Pa 5f": 26, "In 5s": 25, "Ag 4d": 5, "the rest": 2}, "shares_of_the_lowest_empty_state_percent": {"Pa 5f": 99}}, "ground_state": {"method": "r²SCAN+rVV10", "program": "our DFT code", "energy_above_hull_meV_per_atom": 55, "magnetic_order": "none"}, "notes_on_the_results": {"notes": ["Part of In 5p lies far down, among the s bands, which pull its lower mark down to −12.7 eV, and can pull its centre too, which comes out at −4.48 eV, so neither is given as a value.", "Part of Pa 6d lies far down, among the s bands, which pull its lower mark down to −12.9 eV, and can pull its centre too, which comes out at −4.40 eV, so neither is given as a value."]}, "run_times": {"this_property": ["Our DFT code, r²SCAN+rVV10 single point with density of states (12 atoms, 80 k-points, 448-point k-mesh for the density of states): 2.2 min on 16 vCPUs (Intel Xeon)."]}}